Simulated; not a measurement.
{"formula": "Ni2Te3Se", "space_group": "C2/m", "property": "orbital make-up of the electronic states", "method": {"name": "r²SCAN+rVV10, with Löwdin's projections of the states", "program": "our DFT code", "known_error": "In our tests on 61 crystals, our DFT code and VASP agreed within 0.05 eV on a centre and 1 point on a share nine times in ten, but another choice of orbitals often changes a share by 10 to 60% of itself, and typically moves a centre by 0.1 eV, or by 0.3 for an early metal's d and 0.7 for a metal's p."}, "notes": ["Our DFT code projects the states on free atoms' orbitals, made orthogonal by Löwdin's method, and our own script averages over energy, so counts and shares are approximate.", "A shell's centre is the mean energy of the middle 80% of its filled states, over all its element's atoms, and its marks are the means around their 10% and 90% points. Its count includes its share of the bonds, so a formally empty shell has one too.", "Energies are from the Fermi level, and states are counted down to −12 eV, or −17 for Te 5s, Te 5p and Se 4p. A shell may have gaps between its marks, so its centre is a mean and needn't be a level. Weight in a distant band can pull a mark far out, and the centre too.", "Densities of states are of both spins, and are converged to about 5%, except beside narrow peaks and in dips. Those at the Fermi level are averaged over about 0.1 eV, so beside a steep edge they take in its tail.", "The rest of the states lies in shells that aren't named, such as most elements' outer s, or in no orbital, as between the atoms. Most metals' empty p shells aren't projected on, so their neighbours' counts and shares take in part of that weight.", "These states are calculated without spin–orbit coupling, which would split Se 4p and Te 5p."], "structure": {"cell": {"a": 12.313, "b": 3.779, "c": 12.366, "beta": 116.05}, "sites": [["Ni", "4i", 0.1198, 0, 0.3705], ["Ni", "4i", 0.3767, 0, 0.1285], ["Te", "4i", 0.1104, 0, 0.7282], ["Te", "4i", 0.1439, 0, 0.0184], ["Te", "4i", 0.3521, 0, 0.4784], ["Se", "4i", 0.4051, 0, 0.7639]], "relaxed_in": "r²SCAN+rVV10", "starting_structure": "a calculated one from the Alexandria database"}, "values": {"filled_shells": {"Ni 3d": {"electrons_per_atom": 8.8, "centre_eV": -2.61, "lower_mark_eV": -4.1, "upper_mark_eV": -1.5}, "Te 5s": {"electrons_per_atom": 1.9, "centre_eV": -11.83, "lower_mark_eV": -13.3, "upper_mark_eV": -7.4}, "Te 5p": {"electrons_per_atom": 4.1, "centre_eV": -3.69, "lower_mark_eV": -6.3, "upper_mark_eV": -1.0}, "Se 4p": {"electrons_per_atom": 4.5, "centre_eV": -3.66, "lower_mark_eV": -5.9, "upper_mark_eV": -1.0}}, "states_at_the_fermi_level_per_eV_per_atom": 0.5, "mean_states_per_eV_per_atom_in_ranges_from_the_fermi_level": {"−1.5 to 0 eV": 0.52, "−0.3 to 0 eV": 0.47, "0 to 0.3 eV": 0.57, "0 to 1.5 eV": 0.63}, "shares_at_the_fermi_level_percent": {"Te 5p": 43, "Ni 3d": 35, "Se 4p": 15, "Te 5s": 3, "the rest": 5}, "states_at_the_fermi_level_per_eV_per_atom_of_its_element": {"Ni 3d": 0.52, "Te 5s": 0.025, "Te 5p": 0.42, "Se 4p": 0.45}}, "ground_state": {"method": "r²SCAN+rVV10", "program": "our DFT code", "energy_above_hull_meV_per_atom": 11, "magnetic_order": "none"}, "notes_on_the_results": {"notes": ["Within 1.5 eV of the Fermi level the density of states, per eV and atom and averaged over about 0.1 eV, is highest (0.95) at the lower end of that range. Within 1.5 eV of the Fermi level it is lowest (0.34) at −0.50 eV."]}, "run_times": {"this_property": ["Our DFT code, r²SCAN+rVV10 single point with density of states (12 atoms, 10×10×10 k-mesh, 19×19×19 k-mesh for the density of states): 3.7 min on 16 vCPUs (AMD EPYC)."]}}